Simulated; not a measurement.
{"formula": "Cr2B", "space_group": "I4/mcm", "property": "dilute substitutional solute", "of": {"solute": "Cu"}, "method": {"name": "r²SCAN supercell, relaxed in a fixed cell and corrected for its strain", "program": "dft", "known_error": "In pure non-magnetic metals, plain r²SCAN missed 22 measured heats of solution by 0.13 eV on average and up to 0.5, 32 changes of volume by 0.6 Å³ and up to 3.8, with transition metals' the worst, and 18 bindings with a vacancy by 0.07 eV and up to 0.2, and all three heats at saturation were 0.3 to 0.7 eV too high; no compound was checked."}, "notes": ["One atom of Cu took the place of one of Cr or B in a supercell of 96 atoms that repeats every 10.2 Å, and the atoms were relaxed in the fixed cell. Each of two unlike sites was calculated.", "The remaining notes are on the crystal's structure and ground state.", "A real form can lie above another if it is made at high pressure or temperature. DFT can also misrank two forms, as r²SCAN puts rutile above anatase, and hcp Co above bcc.", "r²SCAN puts the magnetic metals Cr, Fe and Co too low in energy beside many of their compounds, so one that has been made can seem unstable, most of all where that element is among its competing phases."], "values": {"replaces": "Cr", "heat_of_solution_from_its_element_eV": 1.2, "chemical_potential_of_the_replaced_atom_for_that_heat_from_its_element_eV": 0.0, "heat_of_solution_at_saturation_eV": 1.2, "change_of_volume_Å3_per_solute_atom": 0.5}, "structure": {"cell": {"a": 5.108, "c": 4.245}, "sites": [["Cr", "8h", 0.166, 0.666, 0], ["B", "4a", 0, 0, 0.25]], "relaxed_in": "r²SCAN", "starting_structure": "a measured one from the Crystallography Open Database"}, "ground_state": {"method": "r²SCAN", "program": "dft", "energy_above_hull_meV_per_atom": 66, "magnetic_order": "none"}, "notes_on_the_results": {"notes": ["Its heat of solution on Cr is 1.20 eV, counted from fcc Cu (space group Fm-3m). By these energies the host lies above a mixture of other phases, and so can't grow in equilibrium. The conditions that those would set stand in for its growth, with a chemical potential, counted from the element at 0 K, of 0.00 eV for Cr. The heat would be 2.91 eV on B. None of the compounds of Cu that were calculated would form first in that growth, so the heat at saturation is the same. The higher the heat at saturation, the less dissolves. The host lies 66 meV per atom above its competing phases of other formulas, and is taken as level with them for the chemical potentials, which is a convention: setting them by the host and some of those phases could move a heat by many times that much.", "With the Cu on Cr, relaxing moves the nearest atoms: 4 B by 0.04 Å outwards; 3 Cr by 0.04 Å outwards on average. The Cu stays on the site, and as nearest neighbours has 4 B at 2.22 Å and 3 Cr at 2.45 to 2.48 Å. By the cell's stress and the host's bulk modulus, each atom of Cu would swell the crystal by 0.5 Å³, or 6% of a mean atom's volume. The Cu has next to no moment.", "On B the Cu would change the volume by +7.8 Å³, and has 2 B at 2.13 Å and 8 Cr at 2.29 Å.", "No site between the atoms was calculated. Each cell was relaxed again after the Cu had been pushed 0.3 Å off its place, so that no symmetry could hold it. That gained no more than 0.02 eV. A lower form may still have been missed. Zero-point motion and the entropy of vibrations are left out.", "The remaining notes are on the crystal's structure and ground state.", "Another structure of this formula, one from the Materials Project in space group Fddd, lies 7 meV per atom below the crystal."]}, "run_times": {"this_property": ["Choice of a supercell: 2 s on 16 vCPUs (Intel Xeon).", "r²SCAN single point (6 atoms, 3,200 k-points): 24 s on 16 vCPUs (AMD EPYC).", "r²SCAN single point, 6 runs: from 22 s (6 atoms, 3,200 k-points) to 3.7 min (96 atoms, 200 k-points) on 16 vCPUs (AMD EPYC), summing to 9.3 min.", "r²SCAN relaxation in a fixed cell, 6 runs (96 atoms, 16 k-points): from 37 s (4 steps) to 1.7 min (5 steps) on 16 vCPUs (AMD EPYC), summing to 5.8 min.", "Together these used 4.2 vCPU-hours.", "Its runs, timed or not, include those on the perfect crystal, but not any shared ones behind its elements' energies and its competing phases."]}}